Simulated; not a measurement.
{"formula": "La2Rh4GeSb3", "space_group": "P-4m2", "property": "magnetic moments under pressure", "method": {"name": "r²SCAN, from cells of slightly less and more volume with the shape and atoms relaxed, at 0 K", "program": "dft", "known_error": "In our tests of r²SCAN on three strongly magnetic metals, the net moment's fall with pressure was within 12% of the measured one in two of them, but three times too small in YFe₂, and in 29 crystals whose d ln m/d ln V was 1 or more, another meta-GGA found no magnetic order in half, and typically differed by a factor of two in the rest."}, "notes": ["The values leave out spin–orbit coupling.", "The remaining notes are on the crystal's structure and ground state.", "The magnetic orders were compared without spin–orbit coupling, which is strong on Rh, and can change which is lowest."], "caution": "The crystal's structure or ground state is in some doubt; see the notes after the results.", "values": {"log_moment_slope_with_log_volume": 2.53, "hydrostatic_bulk_modulus_GPa": 126}, "structure": {"cell": {"a": 4.486, "c": 10.439}, "sites": [["La", "2g", 0, 0.5, 0.2578], ["Rh", "1a", 0, 0, 0], ["Rh", "1b", 0.5, 0.5, 0], ["Rh", "2g", 0, 0.5, 0.6172], ["Ge", "1c", 0.5, 0.5, 0.5], ["Sb", "1d", 0, 0, 0.5], ["Sb", "2g", 0, 0.5, 0.8659]], "relaxed_in": "r²SCAN", "starting_structure": "a calculated one from the Alexandria database"}, "ground_state": {"method": "r²SCAN", "program": "dft", "energy_above_hull_meV_per_atom": 13, "magnetic_order": "ferromagnetic", "kind_of_order_is_decided_in_this_method": false}, "notes_on_the_results": {"notes": ["With 2% less and more volume (steps of 0.02 in ln V), and the shape and atoms relaxed, in the same magnetic order, the pressure changes by +2.64 and −2.41 GPa, which is a bulk modulus of 126 GPa. Each 1% of volume changes a by 0.37% and c by 0.25%.", "The integral of the spin density's size, which is 0.09 μB per atom, changes by −5.39% when squeezed and by +4.72% when stretched, so d ln m/d ln V is 2.53. The net moment changes by −0.037 and +0.032 μB per formula unit.", "The remaining notes are on the crystal's structure and ground state.", "The magnetic order is undecided, since the lowest states are too close to rank with confidence. DFT often gives a metal weak moments that the real one lacks, so this one's may not be real."]}, "run_times": {"this_property": ["r²SCAN relaxation in a fixed cell, 5 runs (10 atoms, 432 k-points, spin-polarised): from 26 s (1 step) to 59 s (4 steps) on 16 vCPUs, summing to 3.8 min."]}}